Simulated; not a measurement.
{"property": "how strain changes a hop's barrier", "host": "bixbyite In2O3", "formula": "In2O3", "defect": "an interstitial Au", "symbol": "Au_i", "method": "Plane-wave PAW DFT, in a supercell of 160 sites with one k-point away from Γ, Gaussian smearing of 0.01 eV and no symmetry, at 0 K and without vibrations, dispersion or spin–orbit coupling. The starts are the lowest form and the highest saddle of the lowest path for long-range travel that a search with elastic bands had found in r²SCAN, without strain and with an older build. r²SCAN relaxed the atoms to 0.005 eV/Å without strain, and to 0.01 at each strain of the series. The saddle, to twice those forces, came from a minimum-mode search that tested its curvature and order once but not its ends, and was mostly followed by relaxations across that mode and our own Newton steps along it. HSE06 and PBEsol each moved the atoms again, without strain. Each method has its own lattice and elastic constants, and its cutoff's middle is 570 eV in r²SCAN, 510 eV in HSE06 and 510 eV in PBEsol. Each relaxed cell was searched for lower electronic states. A strained one starts from the unstrained structure and magnetic order, so another form may come lower under strain. Dipoles come from the stress less the perfect supercell's, averaged over the defect's own symmetry. Charged formation energies have Kumagai and Oba's correction, with r²SCAN's static permittivity and its slope in the strain. Their dipoles take the band edge's own slope, in place of the program's estimated offset. A barrier is a plain difference of energies.", "known_error": "This kind missed its check against measurements. The main methods missed five measured migration volumes, all small, by 93% of their mean size on average. Only one was in a host with a gap, germanium, where r²SCAN has the right sign but over twice the size. No saddle's anisotropy was checked. A migration volume can depend on the supercell's size, mostly in oxides and Ge. In r²SCAN a larger supercell changed 13 of 77 migration volumes by over 10% and 0.5 Å³, with a median of 19% among those. Ten of them were among the 32 in oxides, and two among the five in Ge.", "definitions": "Strain and stress are positive in tension. The conventional cell's a lies along x and its b in the plane of x and y, and tensors are listed as xx, yy, zz, yz, xz and xy. The elastic dipole is minus the formation energy's slope in the strain, with the atoms' chemical potentials fixed. The relaxation volume is that energy's slope in the pressure, where 1 Å³ is 6.24 meV/GPa. It's the crystal's change of volume at a fixed number of sites. An atom's listed neighbours are only its nearest, and may leave out bonds that are over about a tenth longer. A charged defect's values depend on where its electrons go, and have the Fermi level tied to the valence band's top unless they name the conduction band. Where a strain splits either edge, dipoles and slopes take its mean. The barrier is the saddle's energy over the lowest form's, which needn't lie beside it, and leaves out the defect's formation. The migration dipole is the saddle's less the mean over the lowest form's orientations, and a positive migration volume means that pressure raises the barrier. Under biaxial strain the crystal is a film on the named plane with a free face, and under uniaxial stress a bar along the named direction with free sides, both by linear elasticity. Slopes are for the printed orientation under each equivalent plane or direction. The series takes at each sign the one that lowers the energy most, as if the defect could turn, and does so for the form and the saddle separately, so it gives the easiest copy of this hop, which needn't be enough for long-range travel. The barrier's slopes hold only while a strain splits the lowest form's orientations by less than kT.", "notes": ["This charge needn't be the stable one at a given Fermi level."], "host_crystal": {"space_group": "Ia-3", "a_b_c_Å": {"r²SCAN": [10.157, 10.157, 10.157], "HSE06": [10.139, 10.139, 10.139], "PBEsol": [10.161, 10.161, 10.161]}, "volume_per_atom_Å3": {"r²SCAN": 13.1, "HSE06": 13.03, "PBEsol": 13.11}, "bulk_modulus_GPa": {"r²SCAN": 169, "HSE06": 171, "PBEsol": 159}, "elastic_constants_in_r²SCAN_GPa": {"C11": 254, "C12": 127, "C44": 65}, "band_gap_eV": {"r²SCAN": 1.67, "HSE06": 2.64, "PBEsol": 1.04}, "gap_under_pressure_meV_per_GPa": {"r²SCAN": 33.7, "HSE06": 37.1, "PBEsol": 33.1}}, "lowest_form": {"charge": 3, "net_spin_μB": 0, "structure_in_r²SCAN": {"point_group_within_0.1_Å": "1", "in_words": "One Au has 4 O at 1.99 to 2.04 Å and 1 In at 2.79 Å, and lies 0.83 Å from a site of In, which in the perfect crystal has 6 neighbours at a mean 2.19 Å. One In lies between the sites, with 5 O at 2.06 to 2.27 Å, 1 Au at 2.79 Å and 3 In at 2.80 to 2.87 Å. The host's other largest moves are In by 0.56 Å and In by 0.30 Å.", "nearest_atoms_Å": ["Au 0.54 1.15 0.57", "In -0.54 -1.15 -0.57", "O 1.81 1.23 2.09", "O 2.04 1.51 -0.70", "O -1.03 1.54 1.76", "O -0.78 1.06 -0.98", "O 1.49 -1.40 -0.82", "O -0.62 -1.31 1.53", "O -0.85 -1.10 -2.80", "O -0.84 -3.38 -0.69", "In -2.22 -2.75 1.00", "In 0.84 -2.90 -2.32", "In -2.58 0.06 -2.18"]}, "Bader_charges_and_volumes_in_r²SCAN": "Au +1.10 e and 15.5 Å³; In +1.86 e and 11.5 Å³; the perfect host's In +1.96 e and 12.3 Å³; the perfect host's O -1.30 e and 13.6 Å³", "elastic_dipole_eV": {"r²SCAN": [20.5, 23.7, 20.9, 0.4, -4.2, -1.3], "HSE06": [20.2, 23.6, 20.6, 0.8, -4.0, -1.0], "PBEsol": [20.0, 22.7, 20.0, 0.4, -3.9, -1.2]}, "relaxation_volume_Å3": {"r²SCAN": 20.6, "HSE06": 20.1, "PBEsol": 21.1}, "relaxation_volume_with_the_Fermi_level_at_the_conduction_band_Å3": {"r²SCAN": 36.8, "HSE06": 38.0, "PBEsol": 37.0}}, "saddle": {"charge": 3, "net_spin_μB": 0, "structure_in_r²SCAN": {"point_group_within_0.1_Å": "1", "in_words": "One Au lies between the sites, with 3 O at 1.99 to 2.04 Å, 1 In at 2.55 Å and 1 In at 2.79 Å. One In lies between the sites, with 3 O at 1.98 to 2.15 Å, 1 O at 2.32 Å and 1 Au at 2.55 Å. A site of In, which in the perfect crystal has 6 neighbours at a mean 2.19 Å, is empty, with 4 O at 2.04 to 2.23 Å and 2 O at 2.52 to 2.64 Å from its middle. The host's other largest moves are O by 0.43 Å, O by 0.32 Å, In by 0.31 Å and O by 0.30 Å.", "nearest_atoms_Å": ["In 1.09 0.06 0.41", "Au -1.32 0.19 -0.43", "O 1.71 -1.16 1.85", "O -1.38 -1.22 -1.83", "O 1.27 1.40 -1.07", "O -0.72 1.31 1.15", "O -1.23 -1.28 0.98", "O 1.68 -1.38 -1.06", "In -2.85 0.04 -2.76"]}, "Bader_charges_and_volumes_in_r²SCAN": "Au +0.88 e and 16.2 Å³; In +1.82 e and 13.1 Å³", "elastic_dipole_eV": {"r²SCAN": [22.3, 25.2, 19.2, 1.1, 4.7, 0.7], "HSE06": [22.4, 26.0, 19.8, 0.8, 5.5, 0.6], "PBEsol": [21.7, 23.8, 17.9, 1.1, 4.4, 0.6]}, "relaxation_volume_Å3": {"r²SCAN": 21.1, "HSE06": 21.3, "PBEsol": 21.3}, "relaxation_volume_with_the_Fermi_level_at_the_conduction_band_Å3": {"r²SCAN": 37.3, "HSE06": 39.1, "PBEsol": 37.2}}, "hop": {"largest_moves_between_its_ends": "Au by (1.6, -0.1, -0.3) Å and In by (1.3, 0.5, 0.3) Å", "barrier_eV": {"r²SCAN": 1.4, "HSE06": 1.64, "PBEsol": 1.37}, "migration_dipole_eV": {"r²SCAN": [0.6, 3.5, -2.5, 1.1, 4.7, 0.7], "HSE06": [0.8, 4.5, -1.7, 0.8, 5.5, 0.6], "PBEsol": [0.8, 2.8, -3.0, 1.1, 4.4, 0.6]}, "migration_volume_Å3": {"r²SCAN": 0.5, "HSE06": 1.1, "PBEsol": 0.2}, "slopes_of_the_barrier": {"meV_per_%_of_biaxial_strain": {"(0 0 1)": {"r²SCAN": -65, "HSE06": -70, "PBEsol": -66}, "(0 1 0)": {"r²SCAN": 54, "HSE06": 53, "PBEsol": 51}, "(1 0 0)": {"r²SCAN": -4, "HSE06": -20, "PBEsol": 9}}, "meV_per_%_of_strain_under_uniaxial_stress": {"[1 1 0]": {"r²SCAN": -32, "HSE06": -31, "PBEsol": -30}, "[1 -1 0]": {"r²SCAN": -12, "HSE06": -16, "PBEsol": -14}, "[1 0 -1]": {"r²SCAN": 81, "HSE06": 90, "PBEsol": 76}, "[1 0 1]": {"r²SCAN": -44, "HSE06": -55, "PBEsol": -42}, "[0 1 -1]": {"r²SCAN": 14, "HSE06": 4, "PBEsol": 18}, "[0 1 1]": {"r²SCAN": -17, "HSE06": -18, "PBEsol": -12}}}, "classical_rates_with_an_assumed_prefactor_of_1e13_per_s": {"at_400_°C": {"log10_of_hops_per_s": {"r²SCAN": 2.5, "HSE06": 0.7, "PBEsol": 2.8}, "factor_at_1_GPa_of_pressure": {"r²SCAN": 0.95, "HSE06": 0.89, "PBEsol": 0.98}, "range_of_the_methods_in_decades": 2.1}}}, "agreement_of_the_methods": "Each of the defect's volumes and slopes has 3 methods. Of the 14 that aren't close to zero, they differ on the sign of 1 (the biaxial slope for the barrier on (1 0 0)), and their range is a median 11% of the largest size.", "series_in_r²SCAN": {"hydrostatic_pressure": {"volume_change_%": [-1.5, 0.0, 1.5], "pressure_GPa": [2.63, 0.0, -2.44], "lowest_form": {"mean_distance_from_Au_to_its_4_nearest_O_Å": [2.004, 2.007, 2.011]}, "saddle": {"mean_distance_from_Au_to_its_3_nearest_O_Å": [2.021, 2.021, 2.02]}, "barrier_eV": [1.409, 1.404, 1.394]}, "biaxial_strain_on_(0 0 1)_unless_another_is_named": {"strain_%": [-2.0, -1.0, 0.0, 1.0, 2.0], "stress_GPa": [-5.35, -2.6, 0.0, 2.47, 4.81], "volume_change_per_unit_strain": 1.0, "lowest_form": {"plane": ["(0 1 0)", "(0 1 0)", null, "(1 0 0)", "(1 0 0)"], "mean_distance_from_Au_to_its_4_nearest_O_Å": [1.997, 2.002, 2.007, 2.008, 2.009]}, "saddle": {"plane": ["(0 1 0)", "(0 1 0)", null, "(0 0 1)", "(0 0 1)"], "mean_distance_from_Au_to_its_3_nearest_O_Å": [2.02, 2.021, 2.021, 2.024, 2.025]}, "barrier_eV": [1.37, 1.388, 1.404, 1.361, 1.323]}, "uniaxial_stress_along_[1 1 0]_unless_another_is_named": {"strain_%": [-1.0, 0.0, 1.0], "stress_GPa": [-1.76, 0.0, 1.7], "volume_change_per_unit_strain": 0.34, "lowest_form": {"direction": ["[1 0 1]", null, "[1 0 -1]"], "mean_distance_from_Au_to_its_4_nearest_O_Å": [2.005, 2.007, 2.008]}, "saddle": {"direction": ["[1 0 -1]", null, "[1 0 1]"], "mean_distance_from_Au_to_its_3_nearest_O_Å": [2.023, 2.021, 2.023]}, "barrier_eV": [1.392, 1.404, 1.402]}}, "run_times": ["r²SCAN relaxation and search for lower states of the perfect supercell, in the DFT code (160 atoms): 91 s on 16 vCPUs (AMD EPYC).", "r²SCAN relaxation and search for lower states, in the DFT code (161 atoms): 164 s on 16 vCPUs (Intel Xeon).", "r²SCAN relaxations and searches for lower states under strain of the perfect supercell, in the DFT code, 6 runs (160 atoms): 141 to 301 s each on 16 vCPUs (AMD EPYC).", "r²SCAN relaxations and searches for lower states under strain, in the DFT code (161 atoms): 1,105 s on 16 vCPUs (AMD EPYC).", "r²SCAN saddle search and search for lower states, in the DFT code (161 atoms): 807 s on 16 vCPUs (AMD EPYC).", "r²SCAN saddle searches and searches for lower states under strain, in the DFT code (161 atoms): 2,022 s on 16 vCPUs (AMD EPYC).", "HSE06 relaxation and search for lower states of the perfect supercell, in the DFT code (160 atoms): 33 s on one H200.", "HSE06 relaxation and search for lower states, in the DFT code (161 atoms): 36 s on one H100.", "HSE06 saddle search and search for lower states, in the DFT code (161 atoms): 105 s on one H100.", "PBEsol relaxation and search for lower states of the perfect supercell, in the DFT code (160 atoms): 94 s on 8 vCPUs (AMD EPYC).", "PBEsol relaxation and search for lower states, in the DFT code (161 atoms): 383 s on 8 vCPUs (Intel Xeon).", "PBEsol saddle search and search for lower states, in the DFT code (161 atoms): 163 s on 8 vCPUs (AMD EPYC)."]}